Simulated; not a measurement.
{"formula": "Li2HgMnCl6", "space_group": "R3", "property": "refractive index and optical absorption", "method": {"name": "r²SCAN+U by independent particles, moved to HSE06's gap, without excitons, local fields, phonons or spin–orbit coupling", "program": "dft", "known_error": "We have no test on magnets, and in our tests on 54 other crystals with direct gaps over 1.2 eV, it missed the refractive index measured below the gap by 3% on average."}, "notes": ["In a magnet one shift for all transitions is crude, and those within an ion's own shell, which colour many such crystals, are missing. If p, d or f levels of Hg form a band edge, spin–orbit coupling mixes them, which can brighten a weak or forbidden transition, though not one that parity forbids, and can shrink the spread between polarisations.", "The onsets share the error of HSE06's gap. We have no test on such magnets, and in our tests on 44 magnetic insulators of 3d metals HSE06 missed the measured gap by 0.7 eV on average.", "The remaining notes are on the crystal's structure and ground state.", "In our tests on five chlorides and bromides, the gap in r²SCAN with a U was up to 1.5 eV too narrow.", "r²SCAN+U can choose the wrong magnetic order, or give one to a crystal that really has none."], "caution": "Some of these results are doubtful; see the notes after them.", "structure": {"cell": {"a": 6.467, "c": 17.67}, "sites": [["Li", "3a", 0, 0, 0], ["Li", "3a", 0, 0, 0.4893], ["Hg", "3a", 0, 0, 0.1975], ["Mn", "3a", 0, 0, 0.6889], ["Cl", "9b", 0.0137, 0.6665, 0.7559], ["Cl", "9b", 0.0215, 0.3155, 0.5923]], "relaxed_in": "r²SCAN+U (U = 1.7 eV on Mn)", "starting_structure": "a calculated one from the Alexandria database"}, "values": {"refractive_index_at_long_wavelengths": 1.89, "electronic_permittivity": 3.56, "refractive_index_at_589_nm": 1.94, "refractive_index_at_589_nm_by_polarisation": {"across c": 1.95, "along c": 1.93}, "birefringence_at_long_wavelengths": 0.017, "birefringence_at_589_nm": 0.016, "abbe_number": 21, "onset_of_direct_absorption_at_1_per_μm_eV": 3.66, "onset_above_band_gap_eV": 0.42, "onset_of_direct_absorption_at_10_per_μm_eV": 3.85, "direct_absorption_at_589_nm_per_μm": 0, "efficiency_of_an_ideal_solar_cell_0.5_μm_thick_by_direct_absorption_percent": 0.9}, "ground_state": {"method": "r²SCAN+U", "program": "dft", "energy_above_hull_meV_per_atom": 32, "magnetic_order": "antiferromagnetic"}, "notes_on_the_results": {"notes": ["Every transition is moved up by 0.78 eV, which makes the least direct gap 3.24 eV, as in HSE06. That is also its band gap.", "The transition across r²SCAN+U's least direct gap is weak: its Kane energy 2|p|²/m is 0.01 eV, as a mean over polarisations (0.02 across c and 0.00 along c). The first transition at that point whose mean Kane energy is 1 eV or more lies 0.89 eV higher.", "Direct absorption that is under 1 per μm, but can still matter in a thick piece, begins at the least direct gap of 3.24 eV.", "Some polarisation reaches 1 per μm at 3.61 eV, and at 3.72 eV all of them do, a spread of 0.11 eV.", "Up to 10 eV, the mean ε₂, smoothed by 0.1 eV, has 5 peaks, of which the lowest in energy and the most prominent are 1.5 at 4.0 eV, 2.3 at 5.2 eV, 1.8 at 7.0 eV and 3.7 at 9.2 eV.", "The order of its spins splits polarisations that the given structure makes alike, so the spread of the onsets is unsure, and the birefringence may owe something to that order."]}, "run_times": {"this_property": ["HSE06 single point with band energies (20 atoms, 18 k-points, bands at 8 k-points, spin-polarised): 98 s on 16 vCPUs (Intel Xeon).", "r²SCAN+U single point with independent-particle optics (20 atoms, 108 k-points, 174 bands, k·p interpolation between the k-points, spin-polarised): 3.5 min on 16 vCPUs (Intel Xeon).", "r²SCAN+U single point with independent-particle optics (20 atoms, 108 k-points, 1 k-point for the optics, 43 empty bands, spin-polarised): 80 s on 16 vCPUs (Intel Xeon).", "Together these used 1.7 vCPU-hours."]}}